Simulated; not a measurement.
{"formula": "CaPtSi3", "space_group": "I4mm", "property": "surface energy and work function", "of": {"face": "(0 0 1)", "terminations": ["Ca, with Si at 0.98 Å beneath it as cut", "Pt, with 2 Si at 1.16 Å beneath it as cut"]}, "method": {"name": "r²SCAN on a slab", "program": "dft", "known_error": "In our r²SCAN tests, work functions were 0.2 eV too low on average and up to 0.7 (37 faces of 16 crystals), and five elements' mean surface energies within 21% of measurement; compounds' are untested."}, "notes": ["The surface stress is rough: in our test on one face of a metal, it went from 0.8 to 1.9 N/m with the mesh and the thickness.", "The cut breaks 22.4 Ca–Pt (3.30 Å), 22.4 Ca–Si (3.31 Å) and 5.6 Pt–Si (2.38 Å) bonds per nm², for the two new faces together.", "The slab's two sides differ, so its energy and stress are their means, and any pair of numbers is in the order of the terminations.", "The slab is bare and stoichiometric. A learned potential (PET-OMat) chose its cut and starting positions, from which r²SCAN relaxed it, with its middle held. A reconstruction may have been missed, and no other thickness was tried.", "The values leave out spin–orbit coupling."], "values": {"mean_surface_energy_J_per_m2": 1.42, "work_function_eV": [2.32, 4.73], "mean_tensile_surface_stress_averaged_over_directions_N_per_m": -0.2, "outer_atoms_move_out_from_slab_middle_A": [{"Ca": -0.26}, {"Pt": -0.12}]}, "structure": {"cell": {"a": 4.224, "c": 9.851}, "sites": [["Ca", "2a", 0, 0, 0], ["Pt", "2a", 0, 0, 0.358], ["Si", "2a", 0, 0, 0.5994], ["Si", "4b", 0, 0.5, 0.2407]], "relaxed_in": "r²SCAN", "starting_structure": "a calculated one from the Materials Project", "slab": {"atoms": 15, "thickness_A": 14.8, "surface_cell": {"a": 4.22, "b": 4.22, "gamma": 90.0}}}, "ground_state": {"method": "r²SCAN", "program": "dft", "energy_above_hull_meV_per_atom": 12, "magnetic_order": "none"}, "notes_on_the_results": {"notes": ["Another cut of this face gives 1.4 J/m², as the mean of its two sides."]}, "run_times": {"this_property": ["The learned potential PET-OMat, first guess at the structure, which DFT may not use (5 atoms): 11 s on 4 vCPUs (AMD EPYC).", "The learned potential PET-OMat, screening and relaxations of candidate slabs, 3 runs (at most 112 atoms): from 37 s (1 face) to 3.0 min (12 faces) on 16 vCPUs, summing to 4.3 min.", "r²SCAN relaxation in a fixed cell (30 atoms, 36 k-points, cell with vacuum, 5 steps): 3.4 min on 4 vCPUs (Intel Xeon Platinum 8259CL).", "r²SCAN relaxation in a fixed cell, 4 runs (cell with vacuum): from 9 s (15 atoms, 81 k-points, 5 steps) to 87 s (40 atoms, 35 k-points, 5 steps) on 16 vCPUs (AMD EPYC), summing to 2.6 min.", "r²SCAN single point, 6 runs: from 34 s (5 atoms, 2,873 k-points) to 3.1 min (10 atoms, 1,190 k-points) on 4 vCPUs, summing to 9.7 min.", "r²SCAN single point, 4 runs: from 21 s (20 atoms, 169 k-points, cell with vacuum) to 1.7 min (40 atoms, 70 k-points, cell with vacuum) on 16 vCPUs (AMD EPYC), summing to 3.1 min.", "Together these used 3.6 vCPU-hours.", "These runs were for 5 cuts of its faces together."]}}